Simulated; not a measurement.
{"formula": "Ca11Fe2N10", "space_group": "Cm", "property": "lattice thermal conductivity", "of": {"temperature_K": 300}, "method": {"name": "the phonons' Boltzmann equation with three-phonon, four-phonon and isotope scattering but none by spins, and wave-like tunnelling between branches, on forces from r²SCAN", "program": "The DFT code, phono3py 4.13 and FourPhonon 1.3, with our own scripts for the force constants", "known_error": "In our test of r²SCAN near 300 K on 44 crystals that are bonded in three dimensions, it lay typically 13% above single crystals' measured values and 50% above polycrystals', and one in ten was off by a factor of 2. None of those was a metal or a magnet, or held hydrogen."}, "notes": ["The crystal is taken as perfectly ordered, and any mixing of its elements on one kind of site, as in a solid solution, would usually lower the conductivity, and greatly if their masses differ widely.", "The conductivity is a mean over directions, for the perfect lattice as it is at 0 K, whether or not that survives to this temperature.", "The force constants were fitted to the forces in 142 randomly displaced supercells, with Born charges found by perturbation theory with PBEsol+U, on the crystal as relaxed in that, with a U of 3.5 eV on Fe.", "The forces are those of the ferrimagnetic state that was calculated, at 0 K. Heat that the spins carry is left out, and so is their scattering of phonons. That scattering would lower the lattice's part, above all where the spins are disordered. In our test at 300 K, MnF₂, MnO and MnTe, and NiO and Fe₂O₃ with a U, came out at 0.7 to 1.4 times their measured conductivities, but Cr₂O₃ at 3.4 times.", "The strongest bonds set the cubic forces' share, which says little of a loosely held atom.", "The carriers' medians are weighted by the heat that each mode carries, and that of the free path needn't be the product of the other two. These medians follow whichever modes still carry the heat, so more scattering can raise them.", "Branches are counted from the lowest at each wavevector.", "The phonons' mesh has 350 wavevectors, and a listed mode's share of the heat is that of all its equivalent wavevectors together. The modes nearest Γ also stand for the longer waves that the mesh misses, so their shares, and those of the lowest frequencies, depend on the mesh.", "Tunnelling between branches is in the conductivity, and is left out of the shares of the heat and of the medians.", "An element's sites are numbered in the order in which the structure lists them.", "The heat capacity and the diffusivity too are the vibrations' alone.", "Wavevectors q are in the reciprocal axes of the conventional cell.", "The remaining notes are on the crystal's structure and ground state.", "r²SCAN can choose the wrong magnetic order, or give one to a crystal that really has none."], "caution": "The crystal's structure or ground state is in some doubt; see the notes after the results.", "structure": {"cell": {"a": 6.299, "b": 10.379, "c": 12.312, "beta": 94.23}, "sites": [["Ca", "2a", 0, 0, 0], ["Ca", "2a", -0.201, 0, 0.6349], ["Ca", "2a", 0.2263, 0, 0.256], ["Ca", "4b", 0.2058, 0.2082, 0.5021], ["Ca", "4b", 0.3261, 0.3067, 0.2484], ["Ca", "4b", 0.4046, 0.1952, 1.0167], ["Ca", "4b", 0.2531, 0.1994, 0.7562], ["Fe", "2a", 0.6388, 0, 0.3856], ["Fe", "2a", 0.5814, 0, 0.8781], ["N", "2a", 0.3119, 0, 0.8886], ["N", "2a", 0.9039, 0, 0.3644], ["N", "4b", 0.1147, 0.1661, 0.1318], ["N", "4b", -0.0391, 0.1978, 0.6321], ["N", "4b", 0.2128, 0.3578, 0.9023], ["N", "4b", 0.5015, 0.1433, 0.3692]], "relaxed_in": "r²SCAN", "starting_structure": "a calculated one from the Materials Project"}, "values": {"conductivity_W_per_m_K": 2.9, "conductivity_by_axis_W_per_m_K": {"a": 3.9, "b": 2.6, "c": 2.2}, "isotopically_pure_conductivity_W_per_m_K": 2.9, "conductivity_in_100_nm_grains_W_per_m_K": 2.2, "conductivity_by_axis_within_one_100_nm_grain_W_per_m_K": {"a": 3.1, "b": 2.1, "c": 1.5}, "frequency_below_which_heat_is_carried_in_100_nm_grains_cm-1": {"50%": 71, "90%": 210}, "percent_of_heat_by_the_lowest_three_branches_in_100_nm_grains": 51, "lattice_thermal_diffusivity_mm2_per_s": 1.5, "isochoric_heat_capacity_MJ_per_m3_K": 1.94, "heat_carriers": {"median_free_path_nm": 19, "median_speed_km_per_s": 3.0, "median_lifetime_ps": 6.4, "percent_of_heat_capacity_that_carries_half_the_heat": 0.8}, "frequency_below_which_heat_is_carried_cm-1": {"50%": 57, "90%": 182}, "percent_of_heat_by_frequency_cm-1": {"0 to 50": 41, "50 to 100": 34, "100 to 150": 11, "150 to 200": 5, "200 to 250": 3, "250 to 300": 2, "over 300": 4}, "percent_of_heat_by_branch": {"1": 17, "2": 27, "3": 17, "4": 8, "5": 8, "6": 4, "7 to 69": 19}, "modes_that_carry_the_most_heat": [{"branch": 3, "at": "q = (0, 0, 1/5)", "equivalent_wavevectors": 2, "frequency_cm-1": 35, "speed_km_per_s": 6.1, "lifetime_ps": 24, "percent_of_heat": 3.1}, {"branch": 3, "at": "q = (1/7, 0, 0)", "equivalent_wavevectors": 2, "frequency_cm-1": 49, "speed_km_per_s": 6.2, "lifetime_ps": 13, "percent_of_heat": 2.6}, {"branch": 2, "at": "q = (1/7, 0, −1/5)", "equivalent_wavevectors": 2, "frequency_cm-1": 33, "speed_km_per_s": 4.2, "lifetime_ps": 34, "percent_of_heat": 2.6}, {"branch": 2, "at": "q = (1/7, 1/5, 0)", "equivalent_wavevectors": 4, "frequency_cm-1": 38, "speed_km_per_s": 3.8, "lifetime_ps": 20, "percent_of_heat": 2.3}, {"branch": 2, "at": "q = (0, 1/5, 0)", "equivalent_wavevectors": 2, "frequency_cm-1": 21, "speed_km_per_s": 3.1, "lifetime_ps": 52, "percent_of_heat": 2.3}, {"branch": 2, "at": "q = (0, 1/5, 1/5)", "equivalent_wavevectors": 4, "frequency_cm-1": 30, "speed_km_per_s": 3.2, "lifetime_ps": 26, "percent_of_heat": 2.0}, {"branch": 2, "at": "q = (1/7, 0, 0)", "equivalent_wavevectors": 2, "frequency_cm-1": 25, "speed_km_per_s": 3.1, "lifetime_ps": 38, "percent_of_heat": 1.9}, {"branch": 2, "at": "q = (1/7, 0, 1/5)", "equivalent_wavevectors": 2, "frequency_cm-1": 37, "speed_km_per_s": 3.9, "lifetime_ps": 30, "percent_of_heat": 1.8}], "heat_capacity_weighted_anharmonic_linewidth_percent_of_frequency": 2.2, "cubic_forces_at_classical_thermal_displacements_percent_of_harmonic": 17, "four_phonon_percent_of_heat_carrying_phonons_scattering": 6, "tunnelling_percent_of_conductivity": 16}, "ground_state": {"method": "r²SCAN", "program": "dft", "energy_above_hull_meV_per_atom": 38, "magnetic_order": "ferrimagnetic", "kind_of_order_is_decided_in_this_method": false}, "notes_on_the_results": {"notes": ["The conductivity would be 6% higher without four-phonon scattering, and 1% lower in the relaxation-time approximation.", "Our own correction for the longest sound waves, which phono3py's mesh samples poorly, gives 12% of the conductivity.", "The grains' walls are taken to scatter every phonon. The conductivity in grains includes 0.46 W/(m K) of tunnelling, which was calculated again with the walls' scattering added to the modes' widths. The values by axis within one grain include tunnelling.", "Tunnelling isn't calculated again for the mean values without four-phonon scattering and with one isotope of each element, but is held at 0.46 W/(m K).", "By the fitted force constants, the lowest optical mode at Γ is 49 cm⁻¹, moving the atoms mostly along a, with 77% of its kinetic energy on Ca (24% on Ca4 and 23% on Ca7) and 16% on N; and the lowest mode of the waves that double the cell, at q = (0, 0, 1/2), is 26 cm⁻¹, moving the atoms mostly along a, with 55% of its kinetic energy on Ca (17% on Ca5 and 17% on Ca6), 23% on N and 22% on Fe (12% on Fe1 and 10% on Fe2). Under 40 cm⁻¹ the fit can be off by tens of cm⁻¹, and can hide a weak instability. A mode can be low because its atoms are heavy, so these shares needn't show which atom is held most loosely.", "A separate calculation of its harmonic spectrum, by frozen waves, found no imaginary mode at its own wavevectors.", "The remaining notes are on the crystal's structure and ground state.", "The crystal's relaxation moved far from the starting structure.", "The magnetic order is undecided, since the lowest states are too close to rank with confidence. Its opposed Fe moments are equal, as in an antiferromagnet, and it counts as ferrimagnetic only because no symmetry relates their sites.", "The gap depends on the order: in r²SCAN and on the same k-points, another state, with a net moment of 4.0 μB per formula unit, has a gap that is 0.06 eV narrower.", "Without a U, the gap in r²SCAN of a compound with moments on an open d shell can be several times too narrow."]}, "run_times": {"this_property": ["Drawing of randomly displaced supercells: 7 s on 4 vCPUs (Intel Xeon).", "r²SCAN single point, 146 runs (spin-polarised): from 13 s (69 atoms, 6 k-points) to 3.3 min (115 atoms, 6 k-points) on 16 vCPUs, summing to 2.8 h.", "PBEsol+U single point, 5 runs (23 atoms, spin-polarised): from 22 s (18 k-points, light settings) to 2.4 min (32 k-points) on 4 vCPUs, summing to 5.7 min.", "PBEsol+U single point (23 atoms, 108 k-points, spin-polarised): 31 s on 16 vCPUs (AMD EPYC).", "PBEsol+U search for the lowest filling of the orbitals, 2 runs (23 atoms, 9 k-points, spin-polarised, light settings): 14 to 15 s each on 4 vCPUs.", "PBEsol+U relaxation (23 atoms, 50 k-points, spin-polarised, 7 steps): 4.5 min on 4 vCPUs (Intel Xeon Platinum 8259CL).", "PBEsol+U single point with band energies, 2 runs (23 atoms, 108 k-points, spin-polarised): 2.3 min (bands at 5 k-points) and 4.5 min (bands at 108 k-points) on 4 vCPUs (Intel Xeon).", "PBEsol+U DFPT permittivity and Born charges with their ground state (23 atoms, 108 k-points, further k-points of its own for the field's response, spin-polarised): 3.5 min on 16 vCPUs (AMD EPYC).", "phono3py and FourPhonon, phonon Boltzmann transport with three-phonon scattering and randomly sampled four-phonon processes, after a fit of force constants to given forces (23 atoms, 350 three-phonon q-points): 18 min on 16 vCPUs (AMD EPYC).", "Together these used 52 vCPU-hours."]}}